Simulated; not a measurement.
{"formula": "ZnAs2", "space_group": "P4_32_12", "property": "point defect", "of": {"defect": "Ge on As's site", "site": ["As", "8b", 0.1728, 0.6886, 0.4455]}, "method": {"name": "r²SCAN supercell at one k-point, searched from several starting structures in PBEsol, corrected for its size, and set against HSE06's band edges", "program": "VASP 6.6.1, with our DFT code for the band edges and the permittivity, and pydefect 0.10.1 for the correction", "known_error": "Twenty-four acceptors' levels were 0.26 eV from measured ones on average, and mostly too deep; formation energies were 0.5 eV off for Schottky and Frenkel pairs, nearly all in halides, and a like calculation of neutral oxygen vacancies was 0.8 eV off."}, "notes": ["Charges from +1 to −1 were calculated, in a supercell of 96 atoms whose images lie 10.8 Å apart. There, at one mean-value k-point, away from Γ, VASP relaxed nine defect structures with PBEsol, and then, with r²SCAN, the best at each charge that the defect held. A relaxation stops, often at its first step in the second functional, once it is predicted to gain under 4 meV more in the first or 8 meV in the second, and that gain is counted. One that runs out of steps may have up to 50 meV left. The size correction (after Kumagai and Oba) uses a static permittivity of 11.2 to 12.0 by axis. Of two sites it is on the one that is lowest at a charge of −1, by 0.07 eV in PBEsol. Its other charges were started only there, and on another site its levels may differ.", "Only the nearest neighbours are listed, so longer bonds may be left out.", "The remaining notes are on the crystal's structure and ground state.", "The gap in r²SCAN is typically 20 to 30% too narrow, by our tests."], "caution": "Some of these results are doubtful; see the notes after them.", "values": {"host_band_gap_eV": 1.73, "stable_charges": [0, -1], "further_charges_may_be_stable": true, "transition_levels": [{"charges": "0/-1", "above_valence_band_eV": 0.49, "below_conduction_band_eV": 1.24}], "formation_energy_with_fermi_level_at_valence_band_top_eV": {"0": 1.14, "-1": 1.63}, "formation_energy_with_fermi_level_in_mid_gap_eV": 0.76, "growth_for_these_energies": {"favours_the_defect": "most", "chemical_potentials_from_elements_at_0_K_eV": {"Ge": -0.26, "As": -0.22}, "in_equilibrium_with": ["solid Zn₃As₂ from the Materials Project", "solid ZnGeAs₂ from the Materials Project"]}, "unpaired_electrons": {"0": 1, "-1": 0}, "capture_of_a_carrier": {"charge_before": 0, "captures": "electron", "zero_phonon_line_eV": 1.24, "relaxation_energy_eV": 0.13, "mean_phonon_energy_meV": 24, "huang_rhys_factor": 5.3, "classical_barrier_to_nonradiative_capture_eV": 2.41, "emission_peak_if_radiative_eV": 1.11, "emission_width_at_300_K_eV": 0.2}}, "structure": {"cell": {"a": 5.378, "c": 19.338}, "sites": [["Zn", "8b", 0.14, 0.3498, 0.1983], ["As", "8b", 0.004, 0.9796, 0.8736], ["As", "8b", 0.1728, 0.6886, 0.4455]], "relaxed_in": "r²SCAN", "starting_structure": "a guess, made by putting other elements into another crystal's structure, and relaxing or resizing it with learned potentials"}, "ground_state": {"method": "r²SCAN", "program": "our DFT code", "energy_above_hull_meV_per_atom": 0, "magnetic_order": "none"}, "notes_on_the_results": {"notes": ["Aligned by the mean electrostatic potential, HSE06's valence-band top lies 0.19 eV below r²SCAN's, and its conduction-band bottom 0.21 eV above r²SCAN's, whose gap is 1.33 eV with the supercell's settings. Unless it is said below, a deep level stays put while those edges move, so its depth changes by that edge's shift.", "At a charge of −1, it has 2 Zn at 2.39 to 2.42 Å and 2 As at 2.42 to 2.46 Å, where As had 2 As at 2.40 to 2.45 Å and 2 Zn at 2.45 to 2.48 Å. At a charge of 0, with one unpaired electron and 38% of the atoms' spin on one Ge and one Zn, it has 2 As at 2.43 Å and 2 Zn at 2.45 to 2.49 Å, where As had 2 As at 2.40 to 2.45 Å and 2 Zn at 2.45 to 2.48 Å. At a charge of +1, it has 2 As at 2.43 Å and 2 Zn at 2.46 to 2.60 Å, where As had 2 As at 2.40 to 2.45 Å and 2 Zn at 2.45 to 2.48 Å.", "At a charge of 0 the defect can capture an electron from the conduction-band bottom, which frees 1.24 eV. The atoms then move, by 1.9 amu^½ Å in mass-weighted distance, and give 0.13 eV to phonons, so the emission peaks at 1.11 eV. By the forces that set off that motion, the phonons' mean energy is 24 meV, and so the Huang–Rhys factor is 5.3. That makes the band 0.13 eV wide at half its height in the cold, and 0.20 eV at 300 K. The two states' parabolas cross 2.4 eV up, which is the classical barrier to capture without light. Any error in HSE06's gap passes into these energies. Stiff modes rule the phonons' mean energy, so the Huang–Rhys factor is a lower bound. In our tests in GaN, this method's emission peaks were 0.15 to 0.9 eV too low.", "The energy at a charge of +1 turns on whether one of its orbitals shifts with a band edge from r²SCAN to HSE06, so neither that nor its levels are settled. Whether a charge more positive than 0 is stable isn't known, since that turns on an energy that this method can't give.", "These numbers aren't settled, and are only for information. With the Fermi level at the valence-band top, the formation energy came out at 0.98 eV at a charge of +1. Counted from the valence-band top, the runs put the level (+1/0) at 0.16 eV.", "With the Fermi level less than 0.10 eV below the conduction-band bottom its energy is below zero, so it would form until it had pushed the Fermi level back.", "Another form of this crystal is 4 meV per atom lower, so this one may be unstable to a distortion that this supercell can't hold."]}, "run_times": {"this_property": ["Our DFT code, r²SCAN single point (24 atoms, 18 k-points): 18 s on 4 vCPUs (AMD EPYC).", "Our DFT code, HSE06 single point with band energies (24 atoms, 36 k-points, bands at 2 k-points): 3.9 min on 32 vCPUs (AMD EPYC).", "Our DFT code, r²SCAN single point with band energies (24 atoms, 36 k-points, bands at 4 k-points): 36 s on 4 vCPUs (AMD EPYC).", "Our DFT code, r²SCAN DFPT Γ-point phonons, permittivity and Born charges with their ground state (24 atoms, 50 k-points, 144-point k-mesh for the density and further k-points of its own for the field's response): 5.0 min on 16 vCPUs (AMD EPYC).", "pydefect, finite-size charge corrections, 11 runs: 2 to 3 s each on 4 vCPUs (AMD EPYC), summing to 28 s.", "Its runs, timed or not, include those on the perfect crystal, and any on an element, but not those behind its hull of competing phases."]}}